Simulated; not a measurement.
{"formula": "NaGe3AsP2", "space_group": "Pmc2_1", "property": "effective masses", "method": {"name": "r²SCAN without spin–orbit coupling or phonons, as the bare bands' conductivity masses, averaged over each edge's carriers at 300 K", "program": "The DFT code and BoltzTraP2 26.3.1", "known_error": "In our tests against HSE06 with spin–orbit coupling, r²SCAN's mean masses were 8% off for the electrons of 12 semiconductors and 13% off for the holes of nine, which were mostly too light."}, "notes": ["A carrier's mass is the harmonic mean over directions.", "The distance to the next band is the least at one k-point, among the states within 0.1 eV of the edge.", "Coordinates of k are in the reciprocal axes of the conventional cell.", "The remaining notes are on the crystal's structure and ground state.", "The gap in r²SCAN is typically 20 to 30% too narrow, by our tests."], "structure": {"cell": {"a": 3.684, "b": 8.494, "c": 10.441}, "sites": [["Na", "2a", 0, 0.119, 0], ["Ge", "2a", 0, 0.2146, 0.2853], ["Ge", "2a", 0, 0.4953, 0.8529], ["Ge", "2b", 0.5, 0.3141, 0.5897], ["As", "2b", 0.5, 0.423, 0.9979], ["P", "2a", 0, 0.2674, 0.7235], ["P", "2b", 0.5, 0.1365, 0.4208]], "relaxed_in": "r²SCAN", "starting_structure": "a calculated one, made by putting other elements into a structure from the Materials Project or the Crystallography Open Database and relaxing it with the learned potential PET-OMat"}, "values": {"electron_mass_mₑ": 0.45, "electron_masses_by_direction_mₑ": {"along c": 0.37, "along a": 0.48, "along b": 0.54}, "electron_density_of_states_mass_mₑ": 0.44, "effective_density_of_conduction_states_at_300_K_per_cm3": 7.3e+18, "conduction_bottom_at": "zone-boundary point k = (0.5, 0, 0)", "distance_to_the_next_conduction_band_eV": 0.47, "hole_mass_mₑ": 0.83, "hole_masses_by_direction_mₑ": {"along c": 0.51, "along b": 1.2, "along a": 1.3}, "hole_density_of_states_mass_mₑ": 1.8, "effective_density_of_valence_states_at_300_K_per_cm3": 6.3e+19, "valence_top_at": "near k = (0, 0, 0.47)", "distance_to_the_next_valence_band_eV": 0.0}, "ground_state": {"method": "r²SCAN", "program": "dft", "energy_above_hull_meV_per_atom": 3, "magnetic_order": "none"}, "run_times": {"this_property": ["r²SCAN single point with band energies (14 atoms, 36 k-points, bands at 40 k-points): 18 s on 4 vCPUs (Intel Xeon).", "r²SCAN single point with band energies, 5 runs (14 atoms, 36 k-points): from 21 s (bands at 253 k-points) to 59 s (bands at 320 k-points) on 16 vCPUs (Intel Xeon), summing to 3.4 min.", "BoltzTraP2, band interpolation and Boltzmann transport (14 atoms, 4 bands, 719 irreducible k-points): 15 s on 4 vCPUs (AMD EPYC).", "Together these used 57 vCPU-minutes."]}}